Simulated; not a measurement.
{"formula": "AgScS2", "space_group": "R-3m", "property": "relaxed structure and formation energy", "method": {"name": "r²SCAN", "program": "dft", "known_error": "On compounds other than oxides and halides in our tests, it missed measured formation enthalpies by 0.06 eV per atom and volumes by 1.6% on average. Its competing phases and elements may have used any of our builds. Put on one zero, their energies agreed within 0.13 meV per atom in nine of ten, but about one magnetic run in fifty ended in another state."}, "notes": ["A learned potential took the relaxation's first steps, and DFT finished it. No distortion of lower symmetry was looked for, except any that an order of spins or orbitals brings, so the crystal may be unstable against one.", "The hull is built from a list of measured and predicted phases of these elements, in the same method. Most of those were relaxed by a learned potential and then loosely by DFT, which in a few left the potential's cell as it was.", "In our tests the cohesive energies of 22 transition metals missed by 0.4 eV per atom on average, and a compound carries its elements' errors in proportion.", "The formation energy is relative to fcc Ag, hcp Sc (ferromagnetic in r²SCAN, unlike the real metal; the moments lower that metal by about 40 meV per Sc atom) and orthorhombic S₈.", "r²SCAN puts Cu's and Ag's filled d levels too high, so such a compound's gap is typically 0.6 to 1.1 eV too narrow, and can close."], "values": {"formation_energy_eV_per_atom": -1.407, "energy_above_hull_meV_per_atom": 21, "cohesive_energy_eV_per_atom": 4.61, "band_gap_eV": 1.69, "gap_is_direct": false, "least_direct_gap_eV": 2.15, "density_g_per_cm3": 3.92, "volume_Å3_per_atom": 23.0, "magnetic_order": "none", "dimensions_of_bonding": 3, "is_polar": false, "nearest_neighbours_Å": {"Ag–S": 2.35, "Sc–S": 2.58}, "neighbours": {"Ag": "2 S at 2.35 Å (180° apart)", "Sc": "6 S at 2.58 Å [ScS₆ octahedron, angles 86 to 94°]", "S": "1 Ag at 2.35 Å and 3 Sc at 2.58 Å"}, "shortest_distances_of_other_pairs_Å": {"Ag–Ag": 3.78, "Sc–Sc": 3.78}, "lowest_mixture_of_other_formulas": [{"formula": "Sc2S3", "space_group": "Fddd", "share_of_atoms": 0.625, "formation_energy_eV_per_atom": -2.197, "structure_is_from": "the Materials Project"}, {"formula": "Ag2S", "space_group": "Cmcm", "share_of_atoms": 0.375, "formation_energy_eV_per_atom": -0.125, "structure_is_from": "the Materials Project"}], "energy_above_that_mixture_meV_per_atom": 13}, "structure": {"cell": {"a": 3.775, "c": 22.363}, "sites": [["Ag", "3a", 0, 0, 0], ["Sc", "3b", 0, 0, 0.5], ["S", "6c", 0, 0, 0.105]], "relaxed_in": "r²SCAN", "before_relaxation": {"source": "a calculated one from the Alexandria database", "space_group": "R-3m", "cell": {"a": 3.798, "c": 22.449}, "sites": [["Ag", "3a", 0, 0, 0], ["Sc", "3b", 0, 0, 0.5], ["S", "6c", 0, 0, 0.1054]]}}, "notes_on_the_results": {"notes": ["Through its 6 S, Sc shares edges with 6 Sc. That count leaves out Ag.", "The crystal lies 21 meV per atom above another structure of this formula, one from Alexandria in space group C2. That structure has a formation energy of −1.428 eV per atom and 19.8 Å³ per atom, and is listed with 4 atoms in its primitive cell. On its own mesh of k-points, that structure's gap is 1.3 eV in r²SCAN.", "No moments survive from a start with parallel spins.", "The band gap is indirect, from the zone-boundary point k = (0, 0, 1.5) to Γ. The least direct gap lies at Γ. Here k is in the reciprocal axes of the conventional cell."]}, "run_times": {"relaxation_and_ground_state": ["The learned potential PET-MAD, first guess at the structure, which DFT may not use (4 atoms): 14 s on 4 vCPUs (AMD EPYC).", "r²SCAN single point, 2 runs (4 atoms): 5 s (100 k-points, spin-polarised) and 6 s (400 k-points) on 4 vCPUs (AMD EPYC).", "r²SCAN relaxation (4 atoms, 100 k-points, 5 steps): 6 s on 4 vCPUs (AMD EPYC).", "r²SCAN single point with band energies, 2 runs (4 atoms, 100 k-points): 5 s (bands at 6 k-points) and 6 s (bands at 94 k-points) on 4 vCPUs (AMD EPYC).", "Together these used 2.8 vCPU-minutes."]}}